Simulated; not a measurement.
{"formula": "UO2(SO4)", "space_group": "P2_1/c", "property": "elastic stiffness", "method": {"name": "r²SCAN, from the stresses under strains of about 1% with the atoms relaxed, at 0 K", "program": "dft", "known_error": "In our tests of r²SCAN on semiconductors and insulators without moments, the bulk modulus was typically 6% from the measured one (167 crystals), and the shear modulus 4%, mostly too high (57)."}, "notes": ["The constants are the independent ones, in Voigt's notation, with x along a and y in the plane of a and b.", "The first three moduli are a polycrystal's, as Hill's means of Reuss's and Voigt's bounds, and they give the sound speeds and the Debye temperature. The hydrostatic bulk modulus is a single crystal's, in the limit of zero pressure. The minimum conductivity is Cahill's estimate of what vibrations alone would carry in the same solid fully disordered, at high temperature, and isn't the crystal's.", "An elastically stable crystal can still have unstable vibrations.", "The values leave out spin–orbit coupling.", "The remaining notes are on the crystal's structure and ground state.", "Where empty 5f levels set the gap, that in r²SCAN can be far narrower than a hybrid functional's, and we haven't tested it against measurement.", "With spin–orbit coupling a gap in r²SCAN is usually too narrow, so it needn't be nearer the real one than the gap without."], "caution": "Some of these results are doubtful; see the notes after them.", "structure": {"cell": {"a": 6.776, "b": 5.829, "c": 12.9, "beta": 102.8}, "sites": [["U", "4e", 0.1818, 0.2562, 0.3377], ["S", "4e", 0.2823, 0.5423, 0.6038], ["O", "4e", 0.0981, 0.5252, 0.2719], ["O", "4e", 0.1116, 0.705, 0.5938], ["O", "4e", 0.2522, 0.509, 0.8993], ["O", "4e", 0.257, 0.1488, 0.1748], ["O", "4e", 0.2872, 0.0505, 0.9985], ["O", "4e", 0.4724, 0.6637, 0.6475]], "relaxed_in": "r²SCAN", "starting_structure": "a calculated one from the Materials Project"}, "values": {"bulk_modulus_GPa": 26.6, "shear_modulus_GPa": 18.4, "young_modulus_GPa": 44.9, "poisson_ratio": 0.22, "elastically_stable": true, "elastic_constants_GPa": {"C11": 124, "C12": 13.4, "C13": 22.3, "C22": 19.9, "C23": 16.2, "C33": 56.6, "C44": 24.7, "C55": 31.4, "C66": 9.6, "C15": -1.4, "C25": 1.1, "C35": -6.3, "C46": 5.0}, "density_g_per_cm3": 4.89, "hydrostatic_bulk_modulus_GPa": 19.3, "bulk_modulus_bounds_GPa": [19.3, 33.8], "shear_modulus_bounds_GPa": [13.8, 23.1], "universal_anisotropy_index": 4.1, "bulk_over_shear_modulus": 1.44, "young_moduli_along_x_y_z_GPa": [112, 14.6, 40.7], "linear_compressibilities_along_x_y_z_per_TPa": [2.47, 45.8, 3.5], "longitudinal_sound_speed_km_per_s": 3.23, "transverse_sound_speed_km_per_s": 1.94, "mean_sound_speed_km_per_s": 2.15, "debye_temperature_K": 256, "minimum_lattice_thermal_conductivity_W_per_m_K": 0.64}, "measured": ["Measured on (UO2)SO4 (phase not stated): density 5.24 g/cm³."], "ground_state": {"method": "r²SCAN", "program": "dft", "energy_above_hull_meV_per_atom": 0, "magnetic_order": "none"}, "notes_on_the_results": {"notes": ["The crystal is so anisotropic that its polycrystal's moduli are only a rough guide."]}, "run_times": {"this_property": ["r²SCAN relaxation in a fixed cell for the elastic constants, 9 runs (32 atoms, 40 k-points): from 20 s (3 steps) to 55 s (7 steps) on 16 vCPUs (AMD EPYC), summing to 5.7 min."]}}